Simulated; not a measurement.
{"formula": "Y3InO6", "space_group": "R-3", "property": "point defect", "of": {"defect": "In on Y's site"}, "method": {"name": "HSE06 supercell at one k-point, with the atoms held where r²SCAN left them after a search in PBEsol, and corrected for its size", "program": "VASP 6.6.1, with our DFT code for the band gap and the permittivities, and pydefect 0.10.1 for the correction", "known_error": "This sort of defect wasn't checked systematically, but donors' levels deeper than 0.1 eV were 0.3 eV from measured ones on average, and anion vacancies' 0.5 eV."}, "notes": ["Charges from +4 to −2 were calculated, in a supercell of 60 atoms whose images lie 9.5 Å apart. There, at one mean-value k-point, away from Γ, VASP relaxed 23 defect structures with PBEsol, and then, with r²SCAN, the best at each charge that the defect held. A relaxation stops, often at its first step in the second functional, once it is predicted to gain under 4 meV more in the first or 8 meV in the second, and that gain is counted. One that runs out of steps may have up to 50 meV left. The size correction (after Kumagai and Oba) uses a static permittivity of 10.5 to 12.1 by axis.", "An electron that might trap itself beside it wasn't sought.", "The remaining notes are on the crystal's structure and ground state.", "The gap in r²SCAN is typically 20 to 30% too narrow, by our tests."], "caution": "Some of these results are doubtful; see the notes after them.", "values": {"stable_charges": null, "transition_levels": null}, "structure": {"cell": {"a": 9.52, "c": 11.063}, "sites": [["Y", "18f", 0.0407, 0.2665, 0.2065], ["In", "3a", 0, 0, 0], ["In", "3b", 0, 0, 0.5], ["O", "18f", 0.0267, 0.2136, 0.4028], ["O", "18f", 0.028, 0.1872, 0.8752]], "relaxed_in": "r²SCAN", "starting_structure": "a calculated one from the Alexandria database"}, "ground_state": {"method": "r²SCAN", "program": "our DFT code", "energy_above_hull_meV_per_atom": 9, "magnetic_order": "none"}, "notes_on_the_results": {"notes": ["VASP then ran HSE06 on five of the defect's structures and on the perfect cell, with the atoms held. Those are the states that were stable in r²SCAN or might become so, and the hybrid hasn't tested any other charge. The valence-band top is the perfect cell's highest level, moved by r²SCAN's step from its k-point to the true top, and the gap of 5.2 eV is HSE06's by our DFT code.", "Its levels in HSE06 aren't settled, since the study in r²SCAN, with self-interaction taken out, traps a hole on it, and the hybrid binds it less than that study does, and by under 0.6 eV if at all, on a structure from that study.", "Counting from the valence-band top, the study from r²SCAN's energies, in the same gap, has (+2/+1) unsettled at 0.13 eV; (+1/0) at 0.53 eV; (0/−2) at 4.76 eV. That study's energy at a charge of +1 isn't plain r²SCAN's, whose self-interaction tends to spread a carrier. The trapped hole's energy is taken from its orbital, as calculated in the same structure without that carrier. Not all of that study's levels are settled.", "These further numbers aren't settled. By HSE06's own states, at +2, +1, 0, −1 and −2, the metastable (+1/0) lies 0.24 eV above the valence-band top, (+2/0) lies 0.50 eV above the valence-band top and (0/−2) lies 0.46 eV below the conduction-band bottom.", "The remaining notes are on the crystal's structure and ground state.", "Learned potentials relaxed some other structures of this formula and put them higher, and DFT didn't calculate them, so one may still be lower."]}, "run_times": {"this_property": ["Our DFT code, r²SCAN single point (20 atoms, 32 k-points): 5 s on 4 vCPUs (AMD EPYC 9R45).", "Our DFT code, HSE06 single point with band energies (20 atoms, 3×3×3 k-mesh, bands at 2 k-points): 82 s on 16 vCPUs (AMD EPYC).", "Our DFT code, r²SCAN single point with band energies (20 atoms, 81 k-points, bands at 4 k-points): 15 s on 4 vCPUs (Intel Xeon Platinum 8259CL).", "Our DFT code, r²SCAN DFPT Γ-point phonons, permittivity and Born charges with their ground state (20 atoms, 32 k-points, further k-points of its own for the field's response): 24 s on 16 vCPUs (AMD EPYC).", "pydefect, finite-size charge corrections, 33 runs: 1 to 3 s each on 4 vCPUs, summing to 71 s.", "Its runs, timed or not, include those on the perfect crystal, and the semilocal search for the defect's structures."]}}